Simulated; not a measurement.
{"formula": "NaCu(IO3)3", "space_group": "P-1", "property": "effective masses", "method": {"name": "r²SCAN without spin–orbit coupling or phonons, as the bare bands' conductivity masses, averaged over each edge's carriers at 300 K", "program": "The DFT code and BoltzTraP2 26.3.1", "known_error": "We have no test on magnets or on bands as narrow as its electrons' and holes', whose masses depend strongly on the functional, and whose real carriers often hop as small polarons."}, "notes": ["A carrier's mass is the harmonic mean over directions.", "The distance to the next band is the least at one k-point, among the states within 0.1 eV of the edge.", "A density-of-states mass is that of one band with both spins which would hold as many carriers.", "The moments are held in their order, which a real crystal may have lost at 300 K. Another order, even of nearly the same energy, can halve or double a heavy mass.", "Values are capped at 50 mₑ. A heavier mass is only rough, and the interpolation's noise can make it far too light.", "Coordinates of k are in the reciprocal axes of the conventional cell.", "The remaining notes are on the crystal's structure and ground state.", "r²SCAN can choose the wrong magnetic order, or give one to a crystal that really has none."], "caution": "Some of these results are doubtful; see the notes after them.", "values": {"electron_mass_mₑ": 28, "electron_masses_by_direction_mₑ": {"at 15° from b": 12, "at 19° from the normal to the bc plane": "over 50", "at 17° from [1−11]": "over 50"}, "electron_density_of_states_mass_mₑ": 11, "effective_density_of_conduction_states_at_300_K_per_cm3": 8.8e+20, "conduction_bottom_at": "zone-boundary point k = (0, 0.5, 0)", "distance_to_the_next_conduction_band_of_its_spin_eV": 1.64, "distance_to_the_conduction_bottom_of_the_other_spin_eV": 0.31, "hole_mass_mₑ": 12, "hole_masses_by_direction_mₑ": {"at 5° from c": 5.2, "at 11° from [1−10]": 20, "at 19° from [11−1]": "over 50"}, "hole_density_of_states_mass_mₑ": 7.4, "effective_density_of_valence_states_at_300_K_per_cm3": 5e+20, "valence_top_at": "zone-boundary point k = (0.5, 0, 0)", "distance_to_the_next_valence_band_of_its_spin_eV": 0.64, "distance_to_the_valence_top_of_the_other_spin_eV": 0.25}, "structure": {"cell": {"a": 7.288, "b": 7.725, "c": 8.234, "alpha": 70.19, "beta": 73.09, "gamma": 81.11}, "sites": [["Na", "2i", 0.306, 0.2078, 0.137], ["Cu", "1a", 0, 0, 0], ["Cu", "1b", 0, 0, 0.5], ["I", "2i", 0.2341, 0.6372, 0.7945], ["I", "2i", 0.267, 0.7305, 0.2386], ["I", "2i", 0.2995, 0.2173, 0.5934], ["O", "2i", 0.0554, 0.8303, 0.7941], ["O", "2i", 0.0983, 0.2116, 0.7914], ["O", "2i", 0.1542, 0.1998, 0.4511], ["O", "2i", 0.2232, 0.5416, 0.0307], ["O", "2i", 0.241, 0.8637, 0.3942], ["O", "2i", 0.2523, 0.935, 0.0449], ["O", "2i", 0.3033, 0.4624, 0.5116], ["O", "2i", 0.4507, 0.7644, 0.7123], ["O", "2i", 0.4733, 0.2934, 0.8215]], "relaxed_in": "r²SCAN", "starting_structure": "a calculated one from the Materials Project"}, "ground_state": {"method": "r²SCAN", "program": "dft", "energy_above_hull_meV_per_atom": 0, "magnetic_order": "ferrimagnetic"}, "notes_on_the_results": {"notes": ["Electrons, whose edge lies at the zone-boundary point k = (0, 0.5, 0): 12.0 mₑ at 15° from b, 66 at 19° from the normal to the bc plane and 100 at 17° from [1−11], with a harmonic mean of 27.7. Their density-of-states mass, that of one band with both spins which would hold as many carriers as all their valleys do, is 10.7 mₑ. At the edge's own wavevector, the next band of its spin lies 1.75 eV higher. Among the states within 0.1 eV of the edge, that vertical distance falls to about 1.64 eV. The other spin's edge lies about 0.31 eV higher.", "Holes, whose edge lies at the zone-boundary point k = (0.5, 0, 0): 5.25 mₑ at 5° from c, 19.9 at 11° from [1−10] and 180 at 19° from [11−1], with a harmonic mean of 12.2. Their density-of-states mass, that of one band with both spins which would hold as many carriers as all their valleys do, is 7.37 mₑ. At the edge's own wavevector, the next band of its spin lies 0.70 eV lower. Among the states within 0.1 eV of the edge, that vertical distance falls to about 0.64 eV. The other spin's edge lies about 0.25 eV lower.", "The gap of these bands, 1.17 eV, is well under HSE06's, 3.66, but HSE06 can overstate the gaps of such compounds, so either may be the nearer.", "The remaining notes are on the crystal's structure and ground state.", "Its opposed Cu moments are equal, as in an antiferromagnet, and it counts as ferrimagnetic only because no symmetry relates their sites.", "Without a U, the gap in r²SCAN of a compound with moments on an open d shell can be several times too narrow."]}, "run_times": {"this_property": ["r²SCAN single point with band energies, 5 runs (28 atoms, 96 k-points, spin-polarised): from 38 s (bands at 2 k-points) to 2.2 min (bands at 320 k-points) on 16 vCPUs (AMD EPYC), summing to 7.2 min.", "BoltzTraP2, band interpolation and Boltzmann transport (28 atoms, 5 bands, 337 irreducible k-points): 3 s on 4 vCPUs (Intel Xeon).", "Together these used 1.9 vCPU-hours."]}}